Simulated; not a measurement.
{"material": "amorphous Al₀.₆Ti₀.₄O₁.₇ on InGaAs₂", "family": "amorphous insulators on silicon, germanium and other cubic channels", "design": {"channel": "InGaAs2", "host": "Al", "guest": "Ti", "share": 0.4, "nitrogen": 0}, "what": "one periodic stack of amorphous Al₀.₆Ti₀.₄O₁.₇ and InGaAs₂(001), with two interfaces", "formula": "Al36Ga24In24Ti24As40O114", "method": "A stack is periodic, with two abrupt interfaces on InGaAs₂(001), and has no native oxide, interlayer, hydrogen or fixed charge. Both of the channel's faces end in Ga and In. The insulator has just enough extra anions to take the electrons of the faces' cut bonds. The channel is an unstrained, ordered cell of eight atoms, and not a random alloy. The insulator was melted and quenched between the faces by the learned potential PET-MAD, with every mass set to 25 u, under restraints that keep the channel whole, its back bonds free of anions, the anions apart and the film unpolarised. Then r²SCAN relaxed it for up to about eight steps at one k-point, with the channel's inner planes held, and lined up the two sides by the potentials at their atoms. The insulator's edges are medians over 6 cells of the glass alone, which PET-MAD quenched and r²SCAN relaxed. They are from PBE0 with 1/ε∞ of exact exchange, in one snapshot of PET-MAD's zero-point and 300 K vibrations. The channel's edges are HSE06's at r²SCAN's lattice, with the valence edge raised as spin–orbit coupling raises r²SCAN's. The code is our DFT code, but for the channel's lattice and spin–orbit shift and the glass's ε∞, which are VASP's.", "check_against_measurements": {"summary": "This method failed its check, against internal photoemission from one group on 12 channels and photoemission from seven groups on silicon. Between channels, a change in the insulator's conduction edge over the channel's valence edge was 0.68 eV off (root mean square), where 0.5 was allowed and predicting no change gives 0.70. A change of insulator was 0.69 eV off for electrons, against 0.64, and 0.87 for holes, against 0.92. Without silica, both were about twice as far off as predicting no change. Against internal photoemission, the conduction edges of insulators other than silica lay 0.5 eV too low on silicon, on average, and 0.5 eV too high on germanium. Barriers for holes were 0.7 eV too high on average, and Al₂O₃'s and HfO₂'s on silicon 0.9 to 2.3 eV too high. Nine of the alloy channels weren't compared, SiGe among them. The channel's gap, which the barrier for electrons subtracts, is unchecked, as are the density, the permittivity and the bonds.", "properties": {}}, "caveats": ["The potential feels no long-range field, and it sets where the ions near the interface end up, and so the interface's dipole. Melting eight pairs again in r²SCAN moved their mean barriers by up to 0.7 eV, and the standard errors leave that out.", "A stack has a gap if r²SCAN gives it over 0.3 eV at its one k-point. The others are averaged in, and the mean is unsound if they are the majority.", "By our own rule, a cell is partly crystallised if its cations' strongest Bragg peak is over half a perfect crystal's. Glassy ones have 0.15 to 0.4 of it, and some lie between.", "The hybrid's gaps of these glasses can miss those of real films by about 2 eV either way. Silica's is 9.9 eV against a measured 8.9 (Afanas'ev and Stesmans, 2000)."], "against_photoemission": "This very pair wasn't compared. In the check's Al₂O₃ on InGaAs₂, the insulator's conduction edge over the channel's valence edge is 0.27 eV below one group's measured value, and the barrier for holes is 1.33 eV above what follows from that group's gap of the insulator. This design may miss by another amount.", "this_stack": {"electron_barrier_ev": 2.242, "hole_barrier_ev": 3.09, "r2scan_gap_at_one_k_point_ev": 1.376}, "mean_of_all_stacks": {"electron_barrier_ev": 2.024, "hole_barrier_ev": 3.308, "percent_with_a_gap": 100.0}, "partly_crystallised": false, "strongest_bragg_peak_of_the_cations": 0.208, "mean_atom_of_the_channel_faces": {"bonds_to_insulator_anions": 2.062, "bonds_to_insulator_cations": 0.312, "bonds_along_the_face": 0.0, "share_with_under_four_bonds": 0.062}, "largest_force_left_ev_angstrom": 0.09, "quench_ps": 13.8, "structure_from_learned_potential": {"lattice_angstrom": [[11.782, 0.0, 0.0], [0.0, 11.782, 0.0], [0.0, 0.0, 33.133]], "sites_fractional": [["Ga", 0.9859, 0.0028, 0.4386], ["In", 0.2065, 0.1999, 0.437], ["Ga", 0.9952, 0.4794, 0.4399], ["In", 0.2805, 0.7788, 0.4431], ["Ga", 0.5094, 0.9742, 0.4453], ["In", 0.7807, 0.2673, 0.4536], ["Ga", 0.5333, 0.5219, 0.4468], ["In", 0.7681, 0.7508, 0.4557], ["As", 0.1206, 0.3686, 0.3963], ["As", 0.3915, 0.1162, 0.4048], ["As", 0.1184, 0.8765, 0.4015], ["As", 0.4005, 0.6341, 0.3999], ["As", 0.6254, 0.3715, 0.4067], ["As", 0.8746, 0.1332, 0.3982], ["As", 0.6282, 0.8592, 0.4003], ["As", 0.8895, 0.628, 0.4034], ["Ga", 0.997, 0.2479, 0.3538], ["In", 0.2523, 0.0011, 0.3556], ["Ga", 0.0024, 0.7494, 0.3566], ["In", 0.2606, 0.5081, 0.3567], ["Ga", 0.5028, 0.2532, 0.3589], ["In", 0.7457, 0.9974, 0.356], ["Ga", 0.5067, 0.7525, 0.3542], ["In", 0.7508, 0.5013, 0.3581], ["As", 0.1151, 0.125, 0.3111], ["As", 0.385, 0.375, 0.3111], ["As", 0.1151, 0.625, 0.3111], ["As", 0.385, 0.875, 0.3111], ["As", 0.6151, 0.125, 0.3111], ["As", 0.885, 0.375, 0.3111], ["As", 0.6151, 0.625, 0.3111], ["As", 0.885, 0.875, 0.3111], ["Ga", 0.0, 0.0, 0.2667], ["In", 0.25, 0.25, 0.2667], ["Ga", 0.0, 0.5, 0.2667], ["In", 0.25, 0.75, 0.2667], ["Ga", 0.5, 0.0, 0.2667], ["In", 0.75, 0.25, 0.2667], ["Ga", 0.5, 0.5, 0.2667], ["In", 0.75, 0.75, 0.2667], ["As", 0.1151, 0.375, 0.2222], ["As", 0.385, 0.125, 0.2222], ["As", 0.1151, 0.875, 0.2222], ["As", 0.385, 0.625, 0.2222], ["As", 0.6151, 0.375, 0.2222], ["As", 0.885, 0.125, 0.2222], ["As", 0.6151, 0.875, 0.2222], ["As", 0.885, 0.625, 0.2222], ["Ga", 0.0, 0.25, 0.1778], ["In", 0.25, 0.0, 0.1778], ["Ga", 0.0, 0.75, 0.1778], ["In", 0.25, 0.5, 0.1778], ["Ga", 0.5, 0.25, 0.1778], ["In", 0.75, 0.0, 0.1778], ["Ga", 0.5, 0.75, 0.1778], ["In", 0.75, 0.5, 0.1778], ["As", 0.1151, 0.125, 0.1333], ["As", 0.385, 0.375, 0.1333], ["As", 0.1151, 0.625, 0.1333], ["As", 0.385, 0.875, 0.1333], ["As", 0.6151, 0.125, 0.1333], ["As", 0.885, 0.375, 0.1333], ["As", 0.6151, 0.625, 0.1333], ["As", 0.885, 0.875, 0.1333], ["Ga", 0.0002, 0.9984, 0.0877], ["In", 0.2449, 0.2569, 0.0887], ["Ga", 0.9951, 0.5002, 0.0883], ["In", 0.2463, 0.7548, 0.0871], ["Ga", 0.4966, 0.0022, 0.0898], ["In", 0.75, 0.2556, 0.0877], ["Ga", 0.4986, 0.4992, 0.09], ["In", 0.7516, 0.7527, 0.0874], ["As", 0.111, 0.3799, 0.0442], ["As", 0.3811, 0.1298, 0.0444], ["As", 0.1214, 0.8842, 0.0375], ["As", 0.3765, 0.6163, 0.0455], ["As", 0.6219, 0.3944, 0.0442], ["As", 0.8903, 0.1276, 0.0453], ["As", 0.6134, 0.8864, 0.0451], ["As", 0.8885, 0.6296, 0.0417], ["Ga", 0.0173, 0.237, 0.9989], ["In", 0.2494, 0.0268, 0.9917], ["Ga", 0.0128, 0.7472, 0.9949], ["In", 0.2213, 0.521, 0.9971], ["Ga", 0.5072, 0.2576, 0.0069], ["In", 0.7283, 0.0383, 0.0025], ["Ga", 0.5085, 0.7369, 0.0098], ["In", 0.7349, 0.5395, 0.9926], ["O", 0.8739, 0.5063, 0.5397], ["O", 0.616, 0.1645, 0.9809], ["O", 0.8151, 0.9827, 0.9542], ["O", 0.119, 0.1373, 0.9688], ["Al", 0.858, 0.4002, 0.9345], ["Ti", 0.7881, 0.8861, 0.9156], ["O", 0.6507, 0.8387, 0.926], ["O", 0.157, 0.9574, 0.6036], ["O", 0.0899, 0.0078, 0.6884], ["O", 0.4607, 0.3036, 0.9551], ["O", 0.3111, 0.5486, 0.5634], ["Ti", 0.5989, 0.3609, 0.6665], ["Ti", 0.5982, 0.7819, 0.669], ["Al", 0.4389, 0.1189, 0.6586], ["O", 0.6451, 0.6029, 0.4751], ["O", 0.6947, 0.8571, 0.6373], ["O", 0.6074, 0.0361, 0.4803], ["Al", 0.0528, 0.0186, 0.6344], ["Al", 0.1981, 0.898, 0.8643], ["Al", 0.0312, 0.3827, 0.6809], ["O", 0.9104, 0.3775, 0.4705], ["O", 0.2868, 0.6052, 0.9018], ["O", 0.7231, 0.4185, 0.7906], ["Al", 0.3334, 0.3365, 0.9275], ["Ti", 0.5953, 0.2204, 0.9265], ["Al", 0.6464, 0.9508, 0.5204], ["O", 0.8568, 0.7266, 0.5136], ["Ti", 0.8591, 0.1846, 0.8779], ["Al", 0.5549, 0.7204, 0.9291], ["O", 0.6182, 0.6646, 0.9777], ["Al", 0.6308, 0.5655, 0.6192], ["O", 0.8887, 0.8062, 0.5815], ["Al", 0.5184, 0.0493, 0.5886], ["O", 0.8897, 0.9128, 0.4698], ["O", 0.6729, 0.6276, 0.5688], ["O", 0.8977, 0.7697, 0.817], ["O", 0.9932, 0.1682, 0.8978], ["O", 0.5738, 0.9549, 0.8473], ["O", 0.1211, 0.7507, 0.6566], ["O", 0.7651, 0.959, 0.553], ["Al", 0.4654, 0.3181, 0.8492], ["O", 0.3399, 0.6438, 0.7], ["Al", 0.6374, 0.4681, 0.899], ["Ti", 0.6249, 0.2709, 0.7745], ["O", 0.2289, 0.2735, 0.594], ["O", 0.0433, 0.666, 0.8865], ["O", 0.8168, 0.0602, 0.6205], ["Ti", 0.0244, 0.8547, 0.6978], ["O", 0.8554, 0.5685, 0.7362], ["Al", 0.3625, 0.8432, 0.9229], ["O", 0.7128, 0.4415, 0.6272], ["Ti", 0.8029, 0.143, 0.5566], ["O", 0.393, 0.188, 0.8358], ["O", 0.2033, 0.1026, 0.5367], ["Ti", 0.9892, 0.7369, 0.6203], ["O", 0.3015, 0.6451, 0.7805], ["Al", 0.166, 0.8482, 0.5668], ["O", 0.4687, 0.7034, 0.5267], ["O", 0.4869, 0.7914, 0.7928], ["O", 0.0794, 0.5054, 0.4863], ["O", 0.488, 0.2599, 0.6642], ["Al", 0.3972, 0.9372, 0.7279], ["Al", 0.8611, 0.8848, 0.7851], ["Ti", 0.1817, 0.6382, 0.6873], ["O", 0.4006, 0.8874, 0.4742], ["O", 0.9215, 0.7298, 0.6779], ["O", 0.8807, 0.3792, 0.6897], ["O", 0.4371, 0.0078, 0.7729], ["O", 0.6492, 0.1596, 0.8111], ["O", 0.7173, 0.2518, 0.6561], ["O", 0.5355, 0.5748, 0.9102], ["O", 0.8562, 0.0296, 0.7976], ["O", 0.2692, 0.2059, 0.9094], ["O", 0.433, 0.4857, 0.4865], ["O", 0.8843, 0.5445, 0.9435], ["O", 0.4352, 0.7728, 0.9615], ["Ti", 0.2301, 0.123, 0.589], ["Ti", 0.0007, 0.4279, 0.5225], ["O", 0.2506, 0.1542, 0.7586], ["O", 0.2515, 0.6722, 0.4895], ["Al", 0.3976, 0.5965, 0.6513], ["O", 0.9387, 0.4085, 0.7746], ["O", 0.3427, 0.9893, 0.9364], ["O", 0.5818, 0.334, 0.8834], ["O", 0.9124, 0.6111, 0.6101], ["Ti", 0.3543, 0.0841, 0.8856], ["O", 0.6538, 0.8108, 0.5027], ["O", 0.2995, 0.8393, 0.7492], ["Ti", 0.7984, 0.668, 0.6998], ["O", 0.8667, 0.3592, 0.8834], ["O", 0.9551, 0.9029, 0.6419], ["Al", 0.0642, 0.1327, 0.5212], ["Al", 0.6249, 0.767, 0.7713], ["O", 0.7091, 0.8857, 0.7886], ["Al", 0.4194, 0.8493, 0.5266], ["O", 0.496, 0.7066, 0.6364], ["Al", 0.7905, 0.6566, 0.8408], ["O", 0.3027, 0.8427, 0.5545], ["O", 0.5197, 0.9417, 0.5516], ["O", 0.9116, 0.5611, 0.8344], ["O", 0.1124, 0.7062, 0.5833], ["Al", 0.0811, 0.3051, 0.5916], ["O", 0.5655, 0.047, 0.6423], ["O", 0.459, 0.7804, 0.8868], ["O", 0.0139, 0.1516, 0.7545], ["O", 0.5226, 0.3713, 0.8038], ["O", 0.2331, 0.4048, 0.9542], ["Ti", 0.196, 0.7454, 0.7773], ["O", 0.6499, 0.393, 0.7184], ["O", 0.0388, 0.274, 0.5379], ["O", 0.7012, 0.7674, 0.7224], ["Al", 0.8109, 0.9158, 0.6096], ["Ti", 0.8065, 0.3906, 0.7378], ["O", 0.2469, 0.5693, 0.6383], ["O", 0.3642, 0.0411, 0.6931], ["O", 0.7923, 0.0057, 0.8722], ["O", 0.9233, 0.3114, 0.967], ["Ti", 0.6961, 0.0124, 0.8265], ["O", 0.3756, 0.4013, 0.8806], ["O", 0.8094, 0.7248, 0.8876], ["O", 0.6382, 0.1361, 0.5783], ["O", 0.9265, 0.7839, 0.9502], ["O", 0.2177, 0.8175, 0.9093], ["Al", 0.018, 0.687, 0.8326], ["O", 0.8725, 0.2452, 0.8249], ["Al", 0.6124, 0.6763, 0.5202], ["O", 0.9375, 0.8785, 0.7396], ["Ti", 0.9169, 0.8931, 0.5254], ["O", 0.1272, 0.6565, 0.9681], ["Al", 0.129, 0.1415, 0.9149], ["O", 0.0773, 0.1118, 0.4676], ["O", 0.1724, 0.0349, 0.8813], ["O", 0.3847, 0.0966, 0.6069], ["O", 0.4928, 0.8255, 0.7122], ["O", 0.075, 0.6238, 0.7881], ["O", 0.0718, 0.1514, 0.6121], ["O", 0.7177, 0.517, 0.8578], ["Ti", 0.3549, 0.5919, 0.5151], ["Al", 0.6894, 0.1273, 0.6302], ["Al", 0.4667, 0.8568, 0.8399], ["O", 0.1365, 0.8057, 0.828], ["Al", 0.8319, 0.3439, 0.6321], ["O", 0.7063, 0.419, 0.9434], ["O", 0.5044, 0.2156, 0.7484], ["O", 0.9449, 0.0572, 0.5386], ["Ti", 0.1311, 0.1436, 0.7228], ["Al", 0.1833, 0.5682, 0.5874], ["O", 0.7718, 0.1955, 0.5086], ["Ti", 0.8451, 0.4187, 0.8304], ["Al", 0.8873, 0.1646, 0.78], ["O", 0.496, 0.1238, 0.9023], ["Ti", 0.5796, 0.5347, 0.7986], ["O", 0.0631, 0.871, 0.5284], ["O", 0.74, 0.1908, 0.913], ["Ti", 0.3922, 0.1467, 0.779], ["O", 0.5333, 0.616, 0.7537], ["O", 0.0922, 0.4592, 0.5702], ["O", 0.7819, 0.2373, 0.7505], ["O", 0.1204, 0.2732, 0.6956], ["Ti", 0.8377, 0.6395, 0.5595], ["O", 0.5084, 0.4942, 0.6427], ["O", 0.6869, 0.6632, 0.8034], ["O", 0.0785, 0.5145, 0.7066], ["O", 0.8368, 0.2656, 0.5859], ["Al", 0.1693, 0.6757, 0.9163], ["Al", 0.998, 0.5373, 0.7549], ["O", 0.6906, 0.641, 0.6611], ["Al", 0.9176, 0.6667, 0.9177], ["O", 0.1174, 0.7424, 0.7269], ["Al", 0.4063, 0.5534, 0.8807], ["Al", 0.4096, 0.7112, 0.7486], ["O", 0.4751, 0.5682, 0.8338], ["O", 0.9917, 0.3646, 0.6302], ["O", 0.3418, 0.9399, 0.8526]]}, "structure_after_r2scan": {"lattice_angstrom": [[11.782, 0.0, 0.0], [0.0, 11.782, 0.0], [0.0, 0.0, 33.133]], "sites_fractional": [["Ga", 0.9849, 0.0014, 0.4385], ["In", 0.2079, 0.1987, 0.4386], ["Ga", 0.9954, 0.4752, 0.4397], ["In", 0.2792, 0.7786, 0.4431], ["Ga", 0.5066, 0.9733, 0.4453], ["In", 0.7784, 0.2657, 0.4534], ["Ga", 0.5311, 0.5224, 0.446], ["In", 0.7652, 0.7498, 0.4551], ["As", 0.1213, 0.3648, 0.3965], ["As", 0.391, 0.1171, 0.4049], ["As", 0.1166, 0.8747, 0.4014], ["As", 0.3996, 0.6347, 0.3996], ["As", 0.6234, 0.3701, 0.4065], ["As", 0.8748, 0.1329, 0.3981], ["As", 0.626, 0.858, 0.4004], ["As", 0.8905, 0.6267, 0.4039], ["Ga", 0.9968, 0.2469, 0.3538], ["In", 0.2516, 0.0005, 0.3561], ["Ga", 0.0009, 0.7479, 0.3564], ["In", 0.2593, 0.5067, 0.3572], ["Ga", 0.5023, 0.2527, 0.3584], ["In", 0.745, 0.9966, 0.3564], ["Ga", 0.5059, 0.7525, 0.3538], ["In", 0.7508, 0.5009, 0.3587], ["As", 0.1151, 0.125, 0.3111], ["As", 0.385, 0.375, 0.3111], ["As", 0.1151, 0.625, 0.3111], ["As", 0.385, 0.875, 0.3111], ["As", 0.6151, 0.125, 0.3111], ["As", 0.885, 0.375, 0.3111], ["As", 0.6151, 0.625, 0.3111], ["As", 0.885, 0.875, 0.3111], ["Ga", 0.0, 0.0, 0.2667], ["In", 0.25, 0.25, 0.2667], ["Ga", 0.0, 0.5, 0.2667], ["In", 0.25, 0.75, 0.2667], ["Ga", 0.5, 0.0, 0.2667], ["In", 0.75, 0.25, 0.2667], ["Ga", 0.5, 0.5, 0.2667], ["In", 0.75, 0.75, 0.2667], ["As", 0.1151, 0.375, 0.2222], ["As", 0.385, 0.125, 0.2222], ["As", 0.1151, 0.875, 0.2222], ["As", 0.385, 0.625, 0.2222], ["As", 0.6151, 0.375, 0.2222], ["As", 0.885, 0.125, 0.2222], ["As", 0.6151, 0.875, 0.2222], ["As", 0.885, 0.625, 0.2222], ["Ga", 0.0, 0.25, 0.1778], ["In", 0.25, 0.0, 0.1778], ["Ga", 0.0, 0.75, 0.1778], ["In", 0.25, 0.5, 0.1778], ["Ga", 0.5, 0.25, 0.1778], ["In", 0.75, 0.0, 0.1778], ["Ga", 0.5, 0.75, 0.1778], ["In", 0.75, 0.5, 0.1778], ["As", 0.1151, 0.125, 0.1333], ["As", 0.385, 0.375, 0.1333], ["As", 0.1151, 0.625, 0.1333], ["As", 0.385, 0.875, 0.1333], ["As", 0.6151, 0.125, 0.1333], ["As", 0.885, 0.375, 0.1333], ["As", 0.6151, 0.625, 0.1333], ["As", 0.885, 0.875, 0.1333], ["Ga", 0.0006, 0.9989, 0.0872], ["In", 0.242, 0.2586, 0.087], ["Ga", 0.9939, 0.4999, 0.0879], ["In", 0.2445, 0.7554, 0.0875], ["Ga", 0.4954, 0.0029, 0.0896], ["In", 0.7516, 0.2531, 0.0881], ["Ga", 0.4971, 0.4989, 0.0904], ["In", 0.7497, 0.7543, 0.0878], ["As", 0.0997, 0.3751, 0.0413], ["As", 0.3799, 0.128, 0.0434], ["As", 0.1186, 0.8818, 0.037], ["As", 0.3696, 0.611, 0.0469], ["As", 0.6172, 0.3864, 0.0451], ["As", 0.887, 0.125, 0.0439], ["As", 0.6086, 0.8834, 0.0449], ["As", 0.8847, 0.6289, 0.0421], ["Ga", 0.0081, 0.2277, 0.9938], ["In", 0.2477, 0.0223, 0.9912], ["Ga", 0.0112, 0.7407, 0.9949], ["In", 0.2189, 0.5164, 0.9967], ["Ga", 0.5106, 0.2486, 0.0053], ["In", 0.7283, 0.0272, 0.0014], ["Ga", 0.4992, 0.7333, 0.0118], ["In", 0.723, 0.5348, 0.9976], ["O", 0.8739, 0.5063, 0.5389], ["O", 0.6232, 0.1598, 0.9793], ["O", 0.8142, 0.9778, 0.9528], ["O", 0.1145, 0.1294, 0.9668], ["Al", 0.8639, 0.4123, 0.9366], ["Ti", 0.7831, 0.8652, 0.9191], ["O", 0.6441, 0.8233, 0.9313], ["O", 0.1517, 0.9536, 0.6041], ["O", 0.0833, 0.0063, 0.6896], ["O", 0.4663, 0.294, 0.954], ["O", 0.3069, 0.545, 0.5626], ["Ti", 0.5947, 0.3587, 0.6634], ["Ti", 0.5936, 0.7804, 0.6685], ["Al", 0.4375, 0.1144, 0.6589], ["O", 0.6434, 0.6022, 0.4743], ["O", 0.6904, 0.8542, 0.6362], ["O", 0.6052, 0.0354, 0.48], ["Al", 0.0486, 0.0156, 0.6353], ["Al", 0.1942, 0.8908, 0.8643], ["Al", 0.0278, 0.3778, 0.6811], ["O", 0.9093, 0.3749, 0.4704], ["O", 0.2811, 0.594, 0.9029], ["O", 0.7161, 0.4192, 0.7883], ["Al", 0.3367, 0.3267, 0.9287], ["Ti", 0.5991, 0.2047, 0.9241], ["Al", 0.6426, 0.9492, 0.52], ["O", 0.855, 0.7265, 0.5131], ["Ti", 0.8737, 0.2247, 0.884], ["Al", 0.5461, 0.7094, 0.9316], ["O", 0.6043, 0.6528, 0.981], ["Al", 0.6346, 0.5595, 0.6169], ["O", 0.8888, 0.8068, 0.581], ["Al", 0.5153, 0.0462, 0.5886], ["O", 0.8875, 0.9115, 0.4693], ["O", 0.6717, 0.6245, 0.5676], ["O", 0.8891, 0.7703, 0.8191], ["O", 0.0115, 0.1753, 0.8892], ["O", 0.5606, 0.9514, 0.8471], ["O", 0.1171, 0.7468, 0.6566], ["O", 0.762, 0.9558, 0.5523], ["Al", 0.4657, 0.3089, 0.851], ["O", 0.3358, 0.6396, 0.7], ["Al", 0.636, 0.4646, 0.8992], ["Ti", 0.6212, 0.2631, 0.7789], ["O", 0.2254, 0.2686, 0.5942], ["O", 0.0405, 0.6613, 0.8858], ["O", 0.8152, 0.056, 0.6197], ["Ti", 0.0177, 0.8515, 0.6992], ["O", 0.8489, 0.5608, 0.7343], ["Al", 0.3584, 0.8364, 0.9241], ["O", 0.7138, 0.437, 0.626], ["Ti", 0.8014, 0.1394, 0.5561], ["O", 0.3898, 0.1811, 0.8365], ["O", 0.1997, 0.0981, 0.5373], ["Ti", 0.9859, 0.7369, 0.621], ["O", 0.2925, 0.6367, 0.78], ["Al", 0.163, 0.8455, 0.5669], ["O", 0.4659, 0.7013, 0.5267], ["O", 0.4801, 0.7832, 0.794], ["O", 0.0805, 0.5008, 0.4864], ["O", 0.4837, 0.2572, 0.6637], ["Al", 0.3953, 0.9306, 0.7292], ["Al", 0.8545, 0.8861, 0.7872], ["Ti", 0.1776, 0.6347, 0.6874], ["O", 0.3988, 0.8857, 0.4743], ["O", 0.9172, 0.7269, 0.679], ["O", 0.8784, 0.3682, 0.6896], ["O", 0.4319, 0.0038, 0.7738], ["O", 0.6427, 0.1563, 0.8152], ["O", 0.7134, 0.2484, 0.655], ["O", 0.5299, 0.5655, 0.9115], ["O", 0.85, 0.0299, 0.8015], ["O", 0.2737, 0.197, 0.9101], ["O", 0.4303, 0.4858, 0.4854], ["O", 0.9099, 0.5433, 0.9499], ["O", 0.4249, 0.763, 0.9632], ["Ti", 0.2261, 0.1182, 0.5896], ["Ti", 0.0001, 0.4244, 0.5221], ["O", 0.244, 0.1473, 0.7582], ["O", 0.2487, 0.6727, 0.4896], ["Al", 0.394, 0.5968, 0.6508], ["O", 0.9314, 0.407, 0.7752], ["O", 0.3424, 0.9821, 0.9368], ["O", 0.5838, 0.3274, 0.8852], ["O", 0.9062, 0.6122, 0.6104], ["Ti", 0.3528, 0.0742, 0.8842], ["O", 0.6505, 0.8094, 0.5024], ["O", 0.296, 0.8333, 0.75], ["Ti", 0.7922, 0.662, 0.6984], ["O", 0.8712, 0.3835, 0.8842], ["O", 0.9515, 0.8991, 0.6431], ["Al", 0.0617, 0.1293, 0.5211], ["Al", 0.6169, 0.7682, 0.77], ["O", 0.7017, 0.8865, 0.7876], ["Al", 0.4161, 0.8467, 0.5267], ["O", 0.4821, 0.7163, 0.6391], ["Al", 0.7829, 0.6581, 0.841], ["O", 0.3, 0.8416, 0.5549], ["O", 0.5164, 0.9404, 0.5513], ["O", 0.9031, 0.5634, 0.8326], ["O", 0.1088, 0.7038, 0.5831], ["Al", 0.0783, 0.3016, 0.5915], ["O", 0.564, 0.0447, 0.642], ["O", 0.455, 0.7726, 0.8886], ["O", 0.0041, 0.1534, 0.7574], ["O", 0.5213, 0.3684, 0.8069], ["O", 0.2375, 0.3913, 0.9571], ["Ti", 0.1906, 0.7405, 0.7773], ["O", 0.6492, 0.3981, 0.7136], ["O", 0.0371, 0.2704, 0.5379], ["O", 0.6986, 0.7609, 0.7219], ["Al", 0.8046, 0.9127, 0.6078], ["Ti", 0.795, 0.3865, 0.7358], ["O", 0.2437, 0.568, 0.6379], ["O", 0.3679, 0.033, 0.6935], ["O", 0.7782, 0.9456, 0.8711], ["O", 0.9172, 0.2862, 0.9546], ["Ti", 0.6906, 0.0011, 0.8304], ["O", 0.3756, 0.3923, 0.8818], ["O", 0.8022, 0.7034, 0.8911], ["O", 0.6359, 0.132, 0.5779], ["O", 0.9258, 0.7793, 0.9501], ["O", 0.2146, 0.8107, 0.9092], ["Al", 0.0105, 0.6861, 0.8322], ["O", 0.8623, 0.2534, 0.8278], ["Al", 0.6093, 0.6746, 0.5194], ["O", 0.9337, 0.8766, 0.7418], ["Ti", 0.9158, 0.8906, 0.5246], ["O", 0.1278, 0.6541, 0.9683], ["Al", 0.1332, 0.1374, 0.9135], ["O", 0.0759, 0.1091, 0.4677], ["O", 0.1761, 0.0285, 0.8814], ["O", 0.382, 0.0929, 0.6073], ["O", 0.4957, 0.8195, 0.7164], ["O", 0.0647, 0.6241, 0.787], ["O", 0.0681, 0.1478, 0.6124], ["O", 0.7052, 0.5131, 0.8551], ["Ti", 0.3518, 0.59, 0.5145], ["Al", 0.6879, 0.1231, 0.6295], ["Al", 0.4614, 0.8459, 0.8412], ["O", 0.1298, 0.8015, 0.8281], ["Al", 0.831, 0.3382, 0.6321], ["O", 0.7147, 0.4315, 0.9434], ["O", 0.5009, 0.2132, 0.7507], ["O", 0.9427, 0.0538, 0.5385], ["Ti", 0.1197, 0.1406, 0.7249], ["Al", 0.18, 0.5662, 0.587], ["O", 0.7705, 0.1913, 0.5081], ["Ti", 0.8382, 0.4227, 0.8267], ["Al", 0.8781, 0.1651, 0.784], ["O", 0.4958, 0.1138, 0.9018], ["Ti", 0.5742, 0.5339, 0.8009], ["O", 0.062, 0.8684, 0.5278], ["O", 0.7398, 0.1697, 0.9044], ["Ti", 0.3866, 0.142, 0.7791], ["O", 0.527, 0.6077, 0.7546], ["O", 0.0895, 0.4559, 0.5704], ["O", 0.7735, 0.2344, 0.7526], ["O", 0.1153, 0.2674, 0.696], ["Ti", 0.8376, 0.6388, 0.5587], ["O", 0.5073, 0.4975, 0.6394], ["O", 0.6793, 0.6658, 0.8036], ["O", 0.073, 0.51, 0.7066], ["O", 0.836, 0.2609, 0.5859], ["Al", 0.1661, 0.6698, 0.916], ["Al", 0.9908, 0.5336, 0.7542], ["O", 0.6836, 0.641, 0.6586], ["Al", 0.9198, 0.6593, 0.9188], ["O", 0.1147, 0.7398, 0.7264], ["Al", 0.4015, 0.5444, 0.8819], ["Al", 0.4047, 0.7035, 0.7499], ["O", 0.4656, 0.5669, 0.8349], ["O", 0.9899, 0.3619, 0.6302], ["O", 0.3372, 0.9296, 0.8525]]}, "definitions": "The barrier for holes is the channel's valence edge less the insulator's, and that for electrons is the insulator's conduction edge less the channel's. By our own rule, the glass's valence edge passes over one filled level for every 20 anions, which in oxides usually puts it 0.2 to 0.7 eV under the highest, and with nitrogen can put it further. Its conduction edge passes over up to as many empty levels that are spread over fewer than ten atoms.", "run_times": ["r²SCAN and HSE06 on the channel's crystal in our DFT code (8 atoms): 279 s on 16 vCPUs (AMD EPYC).", "melt, quench and vibrations of the glass with PET-MAD, 6 runs (116 atoms): 2,642 to 3,675 s each on 4 vCPUs (AMD EPYC).", "r²SCAN relaxation of the glass in our DFT code, 6 runs (116 atoms): 158 to 396 s each on 16 vCPUs (AMD EPYC, Intel Xeon).", "levels of the glass in our DFT code, once with HSE06 and twice with dielectric-dependent PBE0, 6 runs (116 atoms): 231 to 496 s each on 16 vCPUs (AMD EPYC, Intel Xeon).", "melt and quench of the insulator on the channel with PET-MAD, 10 runs (262 atoms): 639 to 1,589 s each on 16 vCPUs (AMD EPYC, Intel Xeon).", "r²SCAN relaxation of the stack in our DFT code, 10 runs (262 atoms): 329 to 545 s each on 16 vCPUs (AMD EPYC)."]}